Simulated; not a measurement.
{"formula": "YRuIr2B", "space_group": "P4/mmm", "property": "orbital make-up of the electronic states", "method": {"name": "r²SCAN, with Löwdin's projections of the states", "program": "our DFT code", "known_error": "In our tests on 61 crystals, our DFT code and VASP agreed within 0.05 eV on a centre and 1 point on a share nine times in ten, but another choice of orbitals often changes a share by 10 to 60% of itself, and typically moves a centre by 0.1 eV, or by 0.3 for an early metal's d and 0.7 for a metal's p."}, "notes": ["Our DFT code projects the states on free atoms' orbitals, made orthogonal by Löwdin's method, and our own script averages over energy, so counts and shares are approximate.", "A shell's centre is the mean energy of the middle 80% of its filled states, over all its element's atoms, and its marks are the means around their 10% and 90% points. Its count includes its share of the bonds, so a formally empty shell has one too.", "Energies are from the Fermi level, and states are counted down to −12 eV, or −17 for Y 4d and B 2p. A shell may have gaps between its marks, so its centre is a mean and needn't be a level. Weight in a distant band can pull a mark far out, and the centre too.", "Densities of states are of both spins, and are converged to about 5%, except beside narrow peaks and in dips. Those at the Fermi level are averaged over about 0.1 eV, so beside a steep edge they take in its tail.", "The rest of the states lies in shells that aren't named, such as most elements' outer s, or in no orbital, as between the atoms. Most metals' empty p shells aren't projected on, so their neighbours' counts and shares take in part of that weight.", "The d shell of Y is wide enough to take in part of the neighbours' states, so its weight in the filled states and at the Fermi level can be too high.", "These states are calculated without spin–orbit coupling, which would split Ir 5d."], "values": {"filled_shells": {"Y 4d": {"electrons_per_atom": 2.1, "centre_eV": -2.81, "lower_mark_eV": -5.5, "upper_mark_eV": -0.8}, "Ru 4d": {"electrons_per_atom": 7.3, "centre_eV": -2.2, "lower_mark_eV": -5.2, "upper_mark_eV": -0.7}, "Ir 5d": {"electrons_per_atom": 7.9, "centre_eV": -3.16, "lower_mark_eV": -5.8, "upper_mark_eV": -1.1}, "B 2p": {"electrons_per_atom": 2.6, "centre_eV": -5.0, "lower_mark_eV": -7.3, "upper_mark_eV": -1.7}}, "states_at_the_fermi_level_per_eV_per_atom": 0.32, "mean_states_per_eV_per_atom_in_ranges_from_the_fermi_level": {"−1.5 to 0 eV": 0.92, "−0.3 to 0 eV": 0.33, "0 to 0.3 eV": 0.36, "0 to 1.5 eV": 0.28}, "shares_at_the_fermi_level_percent": {"Ir 5d": 47, "Ru 4d": 41, "Y 4d": 3, "B 2p": 1, "the rest": 8}, "states_at_the_fermi_level_per_eV_per_atom_of_its_element": {"Y 4d": 0.054, "Ru 4d": 0.65, "Ir 5d": 0.37, "B 2p": 0.02}}, "structure": {"cell": {"a": 4.164, "c": 4.231}, "sites": [["Y", "1a", 0, 0, 0], ["Ru", "1c", 0.5, 0.5, 0], ["Ir", "2e", 0, 0.5, 0.5], ["B", "1d", 0.5, 0.5, 0.5]], "relaxed_in": "r²SCAN", "starting_structure": "a calculated one from the Alexandria database"}, "ground_state": {"method": "r²SCAN", "program": "our DFT code", "energy_above_hull_meV_per_atom": 67, "magnetic_order": "none"}, "notes_on_the_results": {"notes": ["Within 1.5 eV of the Fermi level the density of states, per eV and atom and averaged over about 0.1 eV, is highest (1.62) at −1.05 eV. Within 1.5 eV of the Fermi level it is lowest (0.022) at +1.15 eV."]}, "run_times": {"this_property": ["Our DFT code, r²SCAN single point with density of states (5 atoms, 9×9×9 k-mesh, 16×16×16 k-mesh for the density of states): 18 s on 4 vCPUs (AMD EPYC)."]}}